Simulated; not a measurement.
{"formula": "MgCdSn2As4", "space_group": "I-4", "property": "doping limits", "method": {"name": "r²SCAN+rVV10 supercells of the charged native defects, at one k-point, corrected for their size, and set against HSE06's band edges", "program": "VASP 6.6.1, with our DFT code for the band edges and the permittivity, and pydefect 0.10.1 for the correction", "known_error": "Where two crystals' limits differed by 0.75 eV or more, the one with the lower value had reached the higher measured carrier density in 26 of 26 p-type pairs, mostly against three oxides, and 36 of 47 n-type ones, and in wide gaps the limits can be too hopeful by 0.7 eV or more."}, "notes": ["The limits are from vacancies of Mg, Cd, Sn and As; interstitial Mg, Cd, Sn and As; the antisites As on Mg, As on Cd, As on Sn, Mg on As, Cd on As, Sn on Mg, Sn on Cd, Mg on Sn, Cd on Sn and Sn on As. Net charges are in brackets, with any spin. With its electrons paired, each is taken at its usual charges, or, if it has none, at growing charges of both signs, up to one that is too great for it, and beyond 4 only as far as its ions' full charges lead. Unpaired electrons are tried where one of those states has a level for them. A listed state needn't be the defect's stable one anywhere in the gap, and at a high charge may include carriers that the host traps beside it. The supercell has 48 atoms, and its images lie 11.3 Å apart. There, at one mean-value k-point, away from Γ, VASP relaxed 91 defect structures with PBEsol, and then, with r²SCAN+rVV10, each defect's best at each charge that it held. A relaxation stops, often at its first step in the second functional, once it is predicted to gain under 4 meV more in the first or 8 meV in the second, and that gain is counted. One that runs out of steps may have up to 50 meV left. The size correction (after Kumagai and Oba) uses a static permittivity of 13.8 to 14.3 by axis.", "A limit is the Fermi level at which the first of these native defects costs nothing, and says nothing of whether a dopant dissolves or is shallow."], "caution": "The crystal's structure or ground state is in some doubt; see the notes after the results.", "values": {"host_band_gap_eV": 0.84, "p_type_limit_above_valence_band_eV": 0.23, "n_type_limit_below_conduction_band_eV": -0.46, "growth_for_these_limits": "the best for each doping"}, "structure": {"cell": {"a": 6.094, "c": 11.909}, "sites": [["Mg", "2a", 0, 0, 0], ["Cd", "2c", 0, 0.5, 0.25], ["Sn", "2b", 0, 0, 0.5], ["Sn", "2d", 0, 0.5, 0.75], ["As", "8g", 0.2469, 0.2521, 0.8765]], "relaxed_in": "r²SCAN+rVV10", "starting_structure": "a calculated one from the Open Quantum Materials Database"}, "ground_state": {"method": "r²SCAN+rVV10", "program": "our DFT code", "energy_above_hull_meV_per_atom": 0, "magnetic_order": "none"}, "notes_on_the_results": {"notes": ["Aligned by the mean electrostatic potential, HSE06's valence-band top lies 0.16 eV below r²SCAN+rVV10's, and its conduction-band bottom 0.15 eV above r²SCAN+rVV10's, whose gap is 0.53 eV with the supercell's settings. These values leave out spin–orbit coupling, which narrows the ground state's gap by 0.08 eV. The chemical potentials are bounded by the crystal's competing phases, calculated in our DFT code with r²SCAN+rVV10 at 0 K. Any lower form of its own formula is ignored.", "p-type limit: 0.23 eV, counted from the valence-band top into the gap. With the Fermi level there, Sn on Mg (2+) costs nothing. By HSE06's edges that is too near the edge to tell whether p-type doping is hindered. This is in the growth that favours p-type doping most, with chemical potentials, counted from the elements at 0 K, of −1.26 eV for Mg, −0.37 eV for Cd, −0.22 eV for Sn and −0.06 eV for As, in equilibrium with solid CdSnAs₂ from the Materials Project, solid MgSnAs₂ from the Materials Project, solid Mg₃As₂ from the Materials Project and solid MgAs₄ from the Materials Project.", "In that growth, with the Fermi level at the valence-band top, the formation energies, in the order in which the donors would pin it, are −0.46 eV for Sn on Mg (2+), −0.43 eV for Sn on Cd (2+), 0.23 eV for interstitial Mg (2+), 0.99 eV for As on Mg (3+), 1.12 eV for As on Cd (3+), 0.75 eV for interstitial Cd (2+), 0.84 eV for As on Mg (2+, spin 1/2), 0.88 eV for As on Cd (2+, spin 1/2), 0.45 eV for Sn on Cd (+, spin 1/2), 0.51 eV for As on Sn (+), 2.40 eV for interstitial Sn (4+), 0.61 eV for Sn on Mg (+, spin 1/2), 1.94 eV for interstitial As (3+), 2.16 eV for Cd on As (3+), 2.23 eV for interstitial Sn (3+, spin 1/2), 2.36 eV for Mg on As (3+), 1.82 eV for Cd on As (2+, spin 1/2), 1.84 eV for interstitial Sn (2+), 1.90 eV for interstitial As (2+, spin 1/2), 0.98 eV for As on Cd (+), 1.02 eV for As on Mg (+), 2.18 eV for Mg on As (2+, spin 1/2), 1.55 eV for the As vacancy (+), 1.73 eV for Cd on As (+), 2.11 eV for interstitial As (+), 2.23 eV for Mg on As (+) and 2.98 eV for interstitial Sn (+, spin 1/2). Where a defect costs more at a greater charge, by these energies it never takes that charge with the Fermi level in the gap. Sn on Mg (2+) has 4 As at 2.65 Å, where Mg had 4 As at 2.61 Å.", "n-type limit: −0.46 eV, counted from the conduction-band bottom into the gap, and so inside the band. Only with the Fermi level there would Mg on Sn (2−) cost nothing. This is in the growth that favours n-type doping most, with chemical potentials, counted from the elements at 0 K, of −1.40 eV for Mg, −0.52 eV for Cd, −0.15 eV for Sn and −0.03 eV for As, in equilibrium with solid CdSnAs₂ from the Materials Project, solid MgSnAs₂ from the Materials Project, solid SnAs from the Materials Project and solid SnAs₃ (structure by analogy).", "In that growth, with the Fermi level at the conduction-band bottom, the formation energies, in the order in which the acceptors would pin it, are 0.92 eV for Mg on Sn (2−), 0.97 eV for the Mg vacancy (2−), 1.04 eV for Cd on Sn (2−), 1.10 eV for the Cd vacancy (2−), 3.74 eV for the Sn vacancy (4−), 3.17 eV for the As vacancy (3−), 3.29 eV for the Sn vacancy (3−, spin 1/2), 4.00 eV for Cd on As (3−), 1.45 eV for Sn on As (−), 1.45 eV for Cd on Sn (−, spin 1/2), 1.46 eV for Mg on Sn (−, spin 1/2), 1.66 eV for the As vacancy (−), 5.22 eV for interstitial As (3−), 3.64 eV for interstitial As (2−, spin 1/2), 2.38 eV for interstitial As (−), 2.89 eV for Cd on As (−) and 3.56 eV for Mg on As (−). Where a defect costs more at a greater charge, by these energies it never takes that charge with the Fermi level in the gap. Mg on Sn (2−) has 4 As at 2.57 Å, where Sn had 4 As at 2.61 Å.", "The As vacancy (3+), the As vacancy (2+), Mg on As (5+), Mg on As (4+), Cd on As (5+) and Cd on As (4+) are left out, since each doesn't hold that charge here, and takes electrons from the valence band or from distant atoms. The As vacancy (2−), the As vacancy (4−), Mg on As (3−), Mg on As (2−) and Cd on As (2−) are left out, since each doesn't hold that charge here, and gives electrons to the conduction band or to distant atoms. Whether a defect holds a charge was tested only in PBEsol or r²SCAN, so a state that is left out might be held with the Fermi level between r²SCAN's band edge and HSE06's. The n-type limit lies beyond r²SCAN's own band edge, so such a state could pin the Fermi level sooner. A hole or an electron in a wide orbital that is made of a band's own states is taken to move with that band's edge from r²SCAN to HSE06. The formation energies above include that change, which is 0.16 eV for interstitial Sn (3+, spin 1/2), 0.15 eV for interstitial Sn (+, spin 1/2), 0.15 eV for Sn on Mg (+, spin 1/2), 0.16 eV for Mg on Sn (−, spin 1/2) and 0.16 eV for Cd on Sn (−, spin 1/2).", "The remaining notes are on the crystal's structure and ground state.", "At its size, the gap in r²SCAN+rVV10 is typically 20 to 40% too narrow, by our tests, and can be under half the real one."]}, "run_times": {"this_property": ["Our DFT code, r²SCAN single point, 2 runs (8 atoms): 11 s (4×4×4 k-mesh) and 19 s (200 k-points) on 4 vCPUs (AMD EPYC).", "Our DFT code, r²SCAN single point with band energies, 3 runs (8 atoms, 5×5×5 k-mesh): from 12 s (bands at 3 k-points) to 30 s (bands at 97 k-points) on 4 vCPUs (AMD EPYC), summing to 56 s.", "Our DFT code, HSE06 single point (8 atoms, 75 k-points): 43 s on 16 vCPUs (AMD EPYC).", "Our DFT code, r²SCAN DFPT Γ-point phonons, permittivity and Born charges with their ground state (8 atoms, 200 k-points, further k-points of its own for the field's response): 2.8 min on 16 vCPUs (AMD EPYC).", "pydefect, finite-size charge corrections, 135 runs: 2 to 3 s each on 4 vCPUs, summing to 5.0 min.", "Its runs, timed or not, include those on the perfect crystal, and any on an element, but not those behind its hull of competing phases."]}}